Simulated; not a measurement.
{"formula": "Sr3PbO", "space_group": "Pm-3m", "property": "band gap", "method": {"name": "HSE06, without phonons or spin–orbit coupling, but for the values that name the coupling", "program": "dft"}, "notes": ["The change that spin–orbit coupling makes to the gap is from HSE06 made self-consistent with it.", "In our tests on 16 gaps under 4 eV, HSE06 with the coupling was 0.2 eV narrower than measured on average, and it can be 1 eV narrower in an ionic crystal."], "caution": "Some of these results are doubtful; see the notes after them.", "values": {"band_gap_eV": 0.15, "gap_type": "direct", "valence_top_at": "Γ", "conduction_bottom_at": "Γ", "least_direct_gap_eV": 0.15, "band_gap_with_spin_orbit_eV": 0.0}, "structure": {"cell": {"a": 5.14}, "sites": [["Sr", "3c", 0, 0.5, 0.5], ["Pb", "1a", 0, 0, 0], ["O", "1b", 0.5, 0.5, 0.5]], "relaxed_in": "r²SCAN+rVV10", "starting_structure": "a measured one from the Crystallography Open Database"}, "ground_state": {"method": "r²SCAN+rVV10", "program": "dft", "energy_above_hull_meV_per_atom": 0, "band_gap_eV": 0.0, "band_gap_with_spin_orbit_eV": 0.0, "magnetic_order": "none"}, "notes_on_the_results": {"notes": ["With the coupling, any gap is under 0.05 eV.", "The remaining notes are on the crystal's structure and ground state.", "The ground state's bands, in r²SCAN+rVV10, touch or overlap only slightly, and that functional can close a real gap."], "on_the_method": {"known_error": "In our tests on 27 semiconductors to which it gave under 1 eV, HSE06 missed the measured gap by 0.2 eV on average."}}, "run_times": {"this_property": ["HSE06 single point (5 atoms, 108 k-points): 8 s on 16 vCPUs (AMD EPYC).", "HSE06 single point with band energies, 3 runs (5 atoms, 108 k-points, bands at 2 k-points): 8 to 10 s each on 16 vCPUs (AMD EPYC), summing to 28 s.", "HSE06+SOC single point with band energies (5 atoms, 108 k-points, bands at 1 k-point): 62 s on 16 vCPUs (AMD EPYC).", "Together these used 26 vCPU-minutes."]}}